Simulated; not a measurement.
{"property": "capture of carriers at a defect's level", "host": "β-Ga₂O₃", "formula": "Ga2O3", "space_group": "C2/m", "defect": "Ag on a site of Ga", "symbol": "Ag_Ga", "level": "(0/-1)", "lies_on": "site 2 of Ga's 2 kinds (6 O at a mean 2.00 Å in the crystal)", "series": ["Capture at the levels of Ag_Ga in β-Ga₂O₃", "Capture at the (0/-1) level of Ag_Ga in β-Ga₂O₃, alone and with a neighbouring defect", "Capture at the (0/-1) level of defects on a site of Ga in β-Ga₂O₃", "Capture at the (0/-1) level of Ag on a cation's site, in several hosts"], "method": "Every value is calculated by DFT, and not measured, in our plane-wave PAW DFT code. Each is under its method's name: the screened hybrid HSE06; DD-r²SCAN, which is r²SCAN with a share of 1/ε∞ = 0.265 of unscreened exact exchange; the middle-range hybrid HISS; or plain r²SCAN, whose gap is too narrow. The cell has 170 sites, on r²SCAN's lattice, with one mean-value k-point and smooth cutoffs centred on 510 eV (HSE06 and HISS) and 540 eV (DD-r²SCAN and r²SCAN). Each charge's start came from a search of many sites, shapes and spins in r²SCAN and HSE06. HSE06 relaxed those starts. To find two states that a downhill path joins, one charge's structure is then given the other charge and relaxed. Each method relaxed both states at those spins, and followed each along the line through the minima, with closed shells kept unpolarised. Lower electronic states were searched for at both minima's structures, and not at the other points. The points take a looser SCF tolerance than the default, which moved a test's energy by under 0.2 meV. Where the carrier leaves its orbital on the defect, the difference of the two curves is extended as a straight line. Levels have Kumagai and Oba's correction (Phys. Rev. B 89, 195205), and count from that method's own band edges. The ions beyond the cell are added, as a second vibration that a point charge displaces, to the relaxation energies, Huang–Rhys factors, light, barriers and cross-sections. Cross-sections follow Alkauskas, Yan and Van de Walle (Phys. Rev. B 90, 075202), on each method's anharmonic curves. All take HSE06's electron–phonon coupling with the bands within 26 meV of the edge, uncorrected for the cell's charge, and a point charge's Sommerfeld factor at HSE06's harmonic mean mass. That analysis is by our own code. There is no spin–orbit coupling, dispersion term, vibrational entropy or narrowing of the gap by vibrations.", "lab_check": {"result": "This kind missed most of the marks that were set before it was compared with measurements. Only its levels passed. The figures are HSE06's, mostly for Si, Ge and GaN, and no gate oxide or silicon nitride was checked.", "levels": "Passed in HSE06 and DD-r²SCAN, and missed in the other two. 55 of 57 were found, and missed by 0.13 eV on average (10% of the gap), and by up to 0.67. DD-r²SCAN's missed by 0.13, HISS's by 0.18 and r²SCAN's by 0.28. Differences within a host missed by 0.14 eV, which is 90% of their mean size, though those over 0.2 eV had the right sign in 93% of pairs. The only three in oxides (Ga₂O₃ and ZnO) were all about 0.4 eV too shallow (34 to 71% of their depth). HSE06's gaps of GaN and AlN are 8% too narrow, and the other hybrids' 5 to 16% too wide. Oxides' gaps may be further off.", "relaxation_energies": "Missed. 20 were too large by 0.17 eV on average (53% of the measured mean), as an offset and not a factor, and the other hybrids' were larger still. In GaN about 0.07 eV of that comes from how the measured ones are defined. Changes within a host were good to 28%, and those over 0.1 eV had the right sign in 96% of pairs. Ten phonon energies were 37% too low, largely as they leave out the ions beyond the cell.", "light": "Missed. All 16 energies were too low, by 0.45 eV on average (17%; DD-r²SCAN's missed by 12% and HISS's by 11%) and by up to 1.3 in ZnO, though changes over 0.2 eV within a host all had the right sign. Ten widths in GaN were within 11% on average, but their order was unreliable.", "cross_sections": "Missed badly. 30 of 44 got a value. The 16 that release under three times their relaxation energy were off by a median factor of 10, and by up to 10⁵. The other 14 were off by a median factor of about 6,000, and by up to 10¹⁰ or more, nearly all too low, as were all 7 at attractive centres.", "barriers": "Missed. The cross-sections' own had a value for only 11, which missed by 0.02 eV on average, or as much as their size. Of the 16 classical barriers on the curves, 8 were under 0.1 eV, and the rest were 0.12 to 2.3 eV. So a high barrier or a small cross-section here doesn't show that the real capture is slow."}, "known_error": "A random sample, of 69 levels of 25 defects, was repeated in HSE06 in a cell about twice as large, at one k-point. In gaps over 2 eV the levels moved by 0.3% of the gap on average, the relaxation energies by 1.5% of their mean and the barriers by 5% of theirs. In narrower gaps those were 1.3%, 7% and 27%, the last mostly in a few cases. Cross-sections typically moved under twofold, but at worst by over 10⁵ (in Ge). By the later, fuller set of those repeats, about one in nine distances between the minima, and one in seven Huang–Rhys factors, moved by 10% or more. Searching 26 crossings in all coordinates changed their barriers by about 20% of their mean, and lowered 5 by over 0.1 eV. In a small cell, VASP's HSE06 repeated 172 sums of the two relaxation energies to 0.3% of their mean in the wider gaps, and to 0.5% in the narrower. In one more it ended in another electronic state, and was 55% higher. A barrier that rests on an extended curve is rough. Searching 47 defects again, with three times the random moves, found a state that was over 0.1 eV lower at 5 of their 154 stable charges (3%), all in oxides.", "definitions": "Q is the mass-weighted distance along the straight line from the higher charge's minimum (x = 0) to the lower's (x = 1). A charge's relaxation energy is its energy at the other's structure above its own minimum. Its phonon energy is from the cell's curvature along Q about that minimum, and its Huang–Rhys factor counts the phonons in its relaxation. A barrier on the curves is the least classical energy at which the two states meet, with the carrier at its band's edge. Tunnelling or a crossing off the line can make a real activation energy far lower, and a repulsive centre's field adds to it. Marcus's is (released − λ)²/4λ, for the mean relaxation energy λ, where the two are within twofold. A capture is inverted if it releases more than the final charge's relaxation energy. Light's energies are vertical ones, between the level and that band's edge. They're given where they lie in the gap and both charges keep the carrier on the defect, and don't show that it glows. A width is at half height, for a Gaussian. It takes one vibration along the line for all those in the cell, and so is narrower than they would give wherever soft and stiff ones both take part. A cross-section is for direct capture by many phonons alone, into one final structure, and is the coefficient over √(3kT/m), with the density-of-states mass. It leaves out capture through excited or hydrogen-like states, other vibrations, Auger capture and light, so a real one can be far larger. The carrier is taken to be in its band, though many oxides trap holes by themselves. A host's atom between the sites, with an empty site beside it, has sometimes just swung aside by about 1 Å, with its bonds whole. A small v is a vacancy.", "notes_with_values_in_HSE06_unless_they_name_another_method": ["In this host HSE06 traps a hole with no defect, about 0.24 eV from its band's edge. So a defect binds one only by as much as its level is deeper than that."], "band_gap_eV": {"HSE06": 4.21, "DD-r²SCAN": 5.54, "HISS": 5.39, "r²SCAN": 3.02}, "level_above_valence_band_eV": {"HSE06": 2.29, "DD-r²SCAN": 2.89, "HISS": 2.66, "r²SCAN": 1.74}, "distance_between_the_minima_u½Å": {"HSE06": 2.05, "DD-r²SCAN": 2.05, "HISS": 2.08, "r²SCAN": 1.98}, "longest_move_of_an_atom_Å": {"HSE06": 0.26, "DD-r²SCAN": 0.26, "HISS": 0.27, "r²SCAN": 0.24}, "part_of_each_relaxation_energy_from_ions_beyond_the_cell_eV": 0.3, "states": [{"charge": 0, "net_spin_μB": 2, "structure_in_HSE06": "One Ag lies on a 6-fold site of Ga, with 6 O at 2.08 to 2.18 Å.", "relaxation_energy_eV": {"HSE06": 0.98, "DD-r²SCAN": 1.03, "HISS": 1.08, "r²SCAN": 0.88}, "phonon_energy_meV": {"HSE06": 40, "DD-r²SCAN": 42, "HISS": 43, "r²SCAN": 38}, "Huang_Rhys_factor": {"HSE06": 21.0, "DD-r²SCAN": 21.0, "HISS": 22.0, "r²SCAN": 19.0}}, {"charge": -1, "net_spin_μB": 1, "structure_in_HSE06": "One Ag lies on a 6-fold site of Ga, with 6 O at 2.08 to 2.41 Å.", "relaxation_energy_eV": {"HSE06": 1.03, "DD-r²SCAN": 1.08, "HISS": 1.14, "r²SCAN": 0.92}, "phonon_energy_meV": {"HSE06": 36, "DD-r²SCAN": 38, "HISS": 38, "r²SCAN": 35}, "Huang_Rhys_factor": {"HSE06": 24.0, "DD-r²SCAN": 25.0, "HISS": 26.0, "r²SCAN": 22.0}}], "electron_capture": {"reaction": "Ag_Ga(0) + e⁻ → Ag_Ga(-1)", "centre": "neutral", "energy_released_eV": {"HSE06": 1.91, "DD-r²SCAN": 2.65, "HISS": 2.73, "r²SCAN": 1.28}, "barrier_rests_on_an_extended_curve_in": "HSE06, DD-r²SCAN, HISS and r²SCAN", "barrier_on_the_curves_eV": {"r²SCAN": 0.04}, "Marcus's_barrier_eV": {"HSE06": 0.21, "DD-r²SCAN": 0.6, "HISS": 0.6, "r²SCAN": 0.04}, "emitted_light_eV": {"HSE06": 0.89, "DD-r²SCAN": 1.57, "HISS": 1.59, "r²SCAN": 0.36}, "its_width_at_0_K_eV": {"HSE06": 0.53, "DD-r²SCAN": 0.54, "HISS": 0.56}, "absorbed_light_that_frees_the_carrier_eV": {"HSE06": 2.89, "DD-r²SCAN": 3.68, "HISS": 3.81, "r²SCAN": 2.16}, "doubts_on_the_cross_section": "With the coupling at Ag_Ga(0) instead, HSE06 gives 3.3e-19 cm².", "direct_multiphonon_cross_section_at_300_K_cm²": {"HSE06": 7.9e-18, "DD-r²SCAN": 2e-21, "HISS": 2.3e-21, "r²SCAN": 4e-16}, "its_range_among_the_hybrids_in_decades": 3.6, "in_HSE06": {"coupling_eV_per_u½Å": 0.014, "coupling_taken_at": "Ag_Ga(-1)", "Sommerfeld_factor_at_300_K": 1.0, "coefficient_at_300_K_cm³_per_s": 1.8e-10, "cross_section_cm²": {"150 K": 4.9e-18, "450 K": 1.5e-17}, "its_activation_energy_near_300_K_eV": 0.03}}, "hole_capture": {"reaction": "Ag_Ga(-1) + h⁺ → Ag_Ga(0)", "centre": "attractive", "energy_released_eV": {"HSE06": 2.29, "DD-r²SCAN": 2.89, "HISS": 2.66, "r²SCAN": 1.74}, "barrier_rests_on_an_extended_curve_in": "r²SCAN", "Marcus's_barrier_eV": {"HSE06": 0.41, "DD-r²SCAN": 0.8, "HISS": 0.54, "r²SCAN": 0.2}, "emitted_light_eV": {"HSE06": 1.32, "DD-r²SCAN": 1.86, "HISS": 1.58, "r²SCAN": 0.87}, "its_width_at_0_K_eV": {"HSE06": 0.5, "DD-r²SCAN": 0.51, "HISS": 0.52, "r²SCAN": 0.47}, "absorbed_light_that_frees_the_carrier_eV": {"HSE06": 3.32, "DD-r²SCAN": 3.97, "HISS": 3.8, "r²SCAN": 2.66}, "doubts_on_the_cross_section": "An attractive centre often captures much faster through its hydrogen-like states.", "direct_multiphonon_cross_section_at_300_K_cm²": {"HSE06": 1.7e-18, "DD-r²SCAN": 1.9e-22, "HISS": 4.1e-20, "r²SCAN": 3.9e-16}, "its_range_among_the_hybrids_in_decades": 4.0, "in_HSE06": {"coupling_eV_per_u½Å": 0.013, "coupling_taken_at": "Ag_Ga(0)", "Sommerfeld_factor_at_300_K": 28.0, "coefficient_at_300_K_cm³_per_s": 1e-11, "cross_section_cm²": {"150 K": 6.6e-19, "450 K": 6.3e-18}, "its_activation_energy_near_300_K_eV": 0.07}}, "agreement_between_methods": {"the_level_lies": {"in the gap's upper half": "HSE06, DD-r²SCAN and r²SCAN", "in the gap's lower half": "HISS"}, "the_lower_barrier_on_the_curves_is": {"the electron's": "HSE06, DD-r²SCAN, HISS and r²SCAN"}, "the_electron's_capture_is": {"inverted": "HSE06, DD-r²SCAN, HISS and r²SCAN"}, "the_hole's_capture_is": {"inverted": "HSE06, DD-r²SCAN, HISS and r²SCAN"}, "range_of_λ_among_the_hybrids_as_percent_of_its_mean": 10}, "atoms_in_HSE06": {"orbital_that_takes_the_carrier": "By Löwdin's projections at x = 0.5 and one k-point, which can make like atoms differ, it has 36% on Ag1 (mostly d), 24% on O3 (mostly p), 14% on O6 (mostly p), 9% on O2 (mostly p) and 6% on O5 (mostly p), and 1% on the half of the atoms that is furthest from the defect.", "bonds_and_near_distances_that_change_most_Å_from_0_to_-1": ["O2–O3 3.31 → 3.57", "O6–Ag1 2.179 → 2.411", "O3–Ag1 2.111 → 2.311", "O3–O4 3.01 → 3.13", "Ga2–O3 1.931 → 1.864", "O5–Ag1 2.178 → 2.245", "Ga1–O6 2.051 → 1.985", "Ga3–O6 2.005 → 1.943"], "columns": "atom | place at x = 0, in Å from the defect's middle | move to x = 1, in Å | moments at x = 0 and 1, in μB | Bader charges likewise", "nearest_atoms": ["Ag1 | 0.00 0.00 0.00 | -0.01 0.01 -0.06 | 0.84 0.55 | 1.32 1.08", "O1 | -2.03 0.00 -0.43 | -0.02 0.00 -0.01 | 0.13 0.09 | -1.25 -1.27", "O2 | 0.42 -1.65 -1.24 | 0.02 -0.07 -0.01 | 0.22 0.12 | -1.20 -1.26", "O3 | 0.42 1.65 -1.24 | 0.14 0.20 -0.10 | 0.22 0.00 | -1.20 -1.32", "O4 | 1.99 0.00 0.72 | -0.01 -0.01 0.02 | 0.18 0.12 | -1.23 -1.27", "O5 | -0.14 1.64 1.43 | 0.01 0.05 0.00 | 0.14 0.07 | -1.25 -1.30", "O6 | -0.14 -1.64 1.43 | 0.01 -0.16 0.10 | 0.14 0.00 | -1.25 -1.33", "Ga1 | 0.00 -3.08 -0.01 | 0.00 0.01 0.03 | 0.00 0.00 | 2.05 2.05", "Ga2 | 0.00 3.08 -0.02 | 0.02 0.00 -0.04 | 0.00 0.00 | 2.05 2.05", "Ga3 | 1.75 -1.54 2.09 | -0.04 -0.01 0.00 | 0.00 0.00 | 2.05 2.05", "O7 | 2.79 3.04 -2.42 | 0.07 0.02 -0.02 | 0.00 0.00 | -1.34 -1.34"]}, "curves_in_HSE06": {"columns": "x | Q in u½Å | the cell's energy in eV above its own minimum, of Ag_Ga(0) | of Ag_Ga(-1). Brackets mark a point that the curve leaves out, as one charge's electrons are changing their state there or before it, and a dash one that wasn't obtained.", "points": ["-1.53 | -3.12 | 2.638 | –", "-1.17 | -2.40 | 1.432 | –", "-0.81 | -1.65 | 0.629 | –", "-0.43 | -0.88 | 0.164 | (1.340)", "0.00 | 0.00 | 0.000 | 0.732", "0.25 | 0.51 | 0.049 | 0.405", "0.50 | 1.02 | 0.186 | 0.176", "0.75 | 1.53 | 0.401 | 0.043", "1.00 | 2.05 | 0.681 | 0.000", "1.45 | 2.97 | 1.322 | 0.127", "1.99 | 4.07 | 2.247 | 0.579", "2.57 | 5.25 | (3.323) | 1.380", "3.20 | 6.55 | – | 2.585"]}, "host_crystal": {"primitive_cell_Å": ["0.0000 3.0398 0.0000", "-1.3888 0.0000 5.6410", "6.1283 -1.5199 0.0022"], "supercell_matrix": [[-2, -2, -1], [-4, 1, 0], [1, -1, -2]], "nearest_image_Å": 12.6, "means_over_directions_in_r²SCAN": {"optical_permittivity": 3.78, "static_permittivity": 11.0, "mean_longitudinal_optical_phonon_meV": 80}, "masses_of_one_band_and_valley_in_HSE06": {"electron": {"density_of_states": 0.27, "harmonic_mean": 0.27}, "hole": {"density_of_states": 3.7, "harmonic_mean": 3.6}}}, "run_times": ["HSE06 relaxation and search for lower electronic states in our DFT code, 3 runs (170 atoms): 24 to 30 s each on one H100.", "HSE06 in our DFT code: both charges' relaxations, the points of both curves, and the searches for lower electronic states (170 atoms): 231 s on one H100.", "HSE06 relaxation of the perfect supercell, and band edges in the primitive cell, in our DFT code (170 atoms): 19 s on one H200.", "HSE06 electron–phonon couplings with the band edges in our DFT code (170 atoms): 209 s on one H100.", "DD-r²SCAN in our DFT code: both charges' relaxations, the points of both curves, and the searches for lower electronic states (170 atoms): 337 s on one H100.", "DD-r²SCAN relaxation of the perfect supercell, and band edges in the primitive cell, in our DFT code (170 atoms): 17 s on one H200.", "HISS in our DFT code: both charges' relaxations, the points of both curves, and the searches for lower electronic states (170 atoms): 296 s on one H100.", "HISS relaxation of the perfect supercell, and band edges in the primitive cell, in our DFT code (170 atoms): 51 s on one H200.", "r²SCAN in our DFT code: both charges' relaxations, the points of both curves, and the searches for lower electronic states (170 atoms): 1,065 s on 32 vCPUs (AMD EPYC 9755).", "r²SCAN relaxation of the perfect supercell, and band edges in the primitive cell, in our DFT code (170 atoms): 20 s on 32 vCPUs (AMD EPYC)."]}